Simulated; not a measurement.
{"formula": "C8H7BrO2Ru", "space_group": "P-1", "property": "electric field gradients and quadrupole couplings", "method": {"name": "r²SCAN+rVV10", "program": "dft", "known_error": "In our tests on 74 crystals, 83 quadrupole couplings of various elements lay typically 10% from the measured ones, and within 25% four times in five, though small ones can be far off."}, "notes": ["The gradients are for atoms at rest. Vzz is the tensor's principal value of largest size. A coupling is the size of eQVzz/h, for the isotope's tabulated quadrupole moment Q (Stone, IAEA, INDC(NDS)-0833, 2021). A site's number counts its element's sites in the structure's order.", "Our tests had no ²H. Where water or a CH₃, NH₃ or NH₄ group turns, a measured coupling is an average, and can be far smaller.", "The remaining notes are on the crystal's structure and ground state.", "In a crystal of molecules, the gap in r²SCAN+rVV10 was typically 35 to 45% narrower than by G₀W₀ in our tests."], "structure": {"cell": {"a": 6.656, "b": 7.421, "c": 9.569, "alpha": 91.97, "beta": 94.63, "gamma": 110.07}, "sites": [["Ru", "2i", 0.0247, 0.2212, 0.224], ["H", "2i", 0.1869, 0.9099, 0.4776], ["H", "2i", 0.1434, 0.8024, 0.3036], ["H", "2i", 0.2642, 0.2777, 0.5114], ["H", "2i", 0.3392, 0.0703, 0.0943], ["H", "2i", 0.3517, 0.5779, 0.3426], ["H", "2i", 0.4068, 0.8947, 0.3898], ["H", "2i", 0.3931, 0.4462, 0.0859], ["C", "2i", 0.1008, 0.7331, 0.9458], ["C", "2i", 0.1323, 0.6621, 0.6773], ["C", "2i", 0.2522, 0.9171, 0.3763], ["C", "2i", 0.2884, 0.109, 0.3214], ["C", "2i", 0.2907, 0.2738, 0.4015], ["C", "2i", 0.3284, 0.1624, 0.1808], ["C", "2i", 0.3338, 0.4316, 0.3121], ["C", "2i", 0.3596, 0.362, 0.1765], ["O", "2i", 0.1767, 0.6982, 0.0489], ["O", "2i", 0.2077, 0.5759, 0.6099], ["Br", "2i", 0.2535, 0.1185, 0.7865]], "relaxed_in": "r²SCAN+rVV10", "starting_structure": "a measured one from the Crystallography Open Database"}, "values": {"sites": {"Ru": {"Vzz_1e21_V_per_m2": 10.7, "asymmetry": 0.67, "isotope": "101Ru", "quadrupole_coupling_size_MHz": 119, "highest_NQR_line_MHz": 33.2}, "H1": {"Vzz_1e21_V_per_m2": 2.79, "asymmetry": 0.05, "isotope": "2H", "quadrupole_coupling_size_MHz": 0.192, "highest_NQR_line_MHz": 0.147}, "H2": {"Vzz_1e21_V_per_m2": 2.78, "asymmetry": 0.04, "isotope": "2H", "quadrupole_coupling_size_MHz": 0.192, "highest_NQR_line_MHz": 0.146}, "H3": {"Vzz_1e21_V_per_m2": 2.84, "asymmetry": 0.04, "isotope": "2H", "quadrupole_coupling_size_MHz": 0.196, "highest_NQR_line_MHz": 0.149}, "H4": {"Vzz_1e21_V_per_m2": 2.96, "asymmetry": 0.05, "isotope": "2H", "quadrupole_coupling_size_MHz": 0.204, "highest_NQR_line_MHz": 0.156}, "H5": {"Vzz_1e21_V_per_m2": 2.95, "asymmetry": 0.03, "isotope": "2H", "quadrupole_coupling_size_MHz": 0.204, "highest_NQR_line_MHz": 0.155}, "H6": {"Vzz_1e21_V_per_m2": 2.72, "asymmetry": 0.04, "isotope": "2H", "quadrupole_coupling_size_MHz": 0.188, "highest_NQR_line_MHz": 0.143}, "H7": {"Vzz_1e21_V_per_m2": 2.97, "asymmetry": 0.03, "isotope": "2H", "quadrupole_coupling_size_MHz": 0.206, "highest_NQR_line_MHz": 0.156}, "C1": {"Vzz_1e21_V_per_m2": -6.27, "asymmetry": 0.12}, "C2": {"Vzz_1e21_V_per_m2": -6.18, "asymmetry": 0.14}, "C3": {"Vzz_1e21_V_per_m2": 1.14, "asymmetry": 0.32}, "C4": {"Vzz_1e21_V_per_m2": 3.9, "asymmetry": 0.12}, "C5": {"Vzz_1e21_V_per_m2": 2.69, "asymmetry": 0.34}, "C6": {"Vzz_1e21_V_per_m2": 2.33, "asymmetry": 0.44}, "C7": {"Vzz_1e21_V_per_m2": 3.08, "asymmetry": 0.28}, "C8": {"Vzz_1e21_V_per_m2": 3.4, "asymmetry": 0.21}, "O1": {"Vzz_1e21_V_per_m2": 1.15, "asymmetry": 0.17, "isotope": "17O", "quadrupole_coupling_size_MHz": 0.712, "highest_NQR_line_MHz": 0.212}, "O2": {"Vzz_1e21_V_per_m2": 1.21, "asymmetry": 0.25, "isotope": "17O", "quadrupole_coupling_size_MHz": 0.748, "highest_NQR_line_MHz": 0.221}, "Br": {"Vzz_1e21_V_per_m2": 43.8, "asymmetry": 0.04, "Vzz_axis": "towards a neighbouring Ru", "isotope": "79Br", "quadrupole_coupling_size_MHz": 327, "highest_NQR_line_MHz": 163}}}, "ground_state": {"method": "r²SCAN+rVV10", "program": "dft", "energy_above_hull_meV_per_atom": 176, "magnetic_order": "none"}, "notes_on_the_results": {"notes": ["By Löwdin's projections, Br's p orbital along the axis of Vzz holds 1.58 electrons, and the two across it 1.96 each on average. These counts move charge from anions to cations, so they compare only between sites with like neighbours, and to about 0.03 electron. In our tests such counts followed large changes of a gradient, but not always those of about 10%.", "The remaining notes are on the crystal's structure and ground state.", "Its volume ends 9% smaller than in the measured structure from which it began. The calculation leaves out thermal and zero-point expansion."]}, "run_times": {"this_property": ["r²SCAN+rVV10 single point with electric field gradients (38 atoms, 100 k-points): 15 s on 16 vCPUs (AMD EPYC).", "r²SCAN+rVV10 single point (38 atoms, 100 k-points): 31 s on 16 vCPUs (AMD EPYC).", "Together these used 12 vCPU-minutes."]}}